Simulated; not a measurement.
{"formula": "TlNF", "space_group": "P2_1/c", "property": "Bader charges", "method": {"name": "r²SCAN+rVV10, with Bader's analysis of the density", "program": "our DFT code", "known_error": "In our tests on over 100 crystals, our DFT code's and VASP's mean charges of an element differed by 0.01 e in the median, and by about 0.3 e at most, in perchlorates, where our DFT code's match a calculation with all the electrons."}, "notes": ["A Bader charge is not an oxidation state: in a salt it's usually smaller, and in an alloy it also counts how the atoms share the space.", "Our own script averages the atoms' charges, and gives any maximum of the density on a bond between two like atoms of a non-metal or metalloid to those atoms.", "The values leave out spin–orbit coupling.", "The remaining notes are on the crystal's structure and ground state.", "Without spin–orbit coupling, the gap in r²SCAN+rVV10 of a halide of Tl or Pb is typically about 10% too narrow."], "structure": {"cell": {"a": 9.844, "b": 3.642, "c": 7.285, "beta": 100.04}, "sites": [["Tl", "4e", 0.1645, 0.2504, 0.164], ["N", "4e", 0.4791, 0.5878, 0.9408], ["F", "4e", 0.0849, 0.7501, 0.3947]], "relaxed_in": "r²SCAN+rVV10", "starting_structure": "a calculated one from the Alexandria database"}, "values": {"mean_charges_e": {"Tl": 0.81, "N": -0.02, "F": -0.8}, "mean_basin_volumes_Å3": {"Tl": 30.7, "N": 19.3, "F": 14.3}}, "ground_state": {"method": "r²SCAN+rVV10", "program": "our DFT code", "energy_above_hull_meV_per_atom": 25, "magnetic_order": "none"}, "run_times": {"this_property": ["Our DFT code, r²SCAN+rVV10 single point with Bader charges (12 atoms, 140 k-points): 10 s on 16 vCPUs (Intel Xeon)."]}}